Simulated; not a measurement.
{"formula": "WSe2", "space_group": "P6_3/mmc", "property": "the electronic and static permittivities, Born charges and optical vibrations at Γ", "method": {"name": "the dielectric response, starting from the crystal as relaxed in r²SCANh", "program": "our DFT code", "run_in": "r²SCANh", "by_quantity": ["birefringence: r²SCANh, of the electrons alone, at long wavelengths; in size", "refractive index: r²SCANh, of the electrons alone, at long wavelengths"], "in_general": "Perturbation theory gives the electronic permittivity and, except in most magnets, the Born charges. Where it can't take the ground state's functional, another stands in. Harmonic vibrations give the ions' part. Against measurements, r²SCAN's electronic permittivity was typically 5% off (HSE06's 2%), at worst 31% high or 66% low, and the top frequency 3%. Across 120 crystals, r²SCAN's static permittivity was typically 4% off below 20, and 21% above. Our DFT code gives the electrons' response and force constants. A repeat uses VASP. Our own scripts take slopes where runs give only forces or Berry phases, impose symmetry and sum rules, find the modes, and apply Gonze and Lee's formulas.", "caveats": ["Our DFT code calculated the response to a field and the vibrations at Γ by perturbation theory in r²SCANh, for the relaxed crystal. The field's k-mesh was a little too coarse. So the response is corrected by two thirds of the change that r²SCAN shows from that mesh to a converged one, since HSE06's electronic permittivity changed by about that share in our tests.", "Those differ slightly, which adds to the error of any difference between the runs, and can by itself fail a check."]}, "caution": "Some of these results are doubtful; see the notes after them.", "values": {"electronic_permittivity": 10.58, "static_permittivity": 10.7, "refractive_index": 3.253, "birefringence": 1.403, "lowest_optical_vibration_at_Γ_in_cm⁻¹": 15, "highest_vibration_at_Γ_without_the_longitudinal_shift_in_cm⁻¹": 315, "highest_vibration_at_Γ_with_the_longitudinal_shift_in_cm⁻¹": 315}, "structure": {"cell": {"a": 3.303, "c": 13.731}, "sites": [["W", "2c", "1/3", "2/3", 0.25], ["Se", "4f", "1/3", "2/3", 0.6293]], "relaxed_in": "r²SCANh", "starting_structure": "a measured one from the Crystallography Open Database"}, "notes_on_the_results": {"notes": ["Our DFT code calculated the response to a field and the vibrations at Γ by perturbation theory in r²SCANh, for the relaxed crystal. The field's k-mesh was a little too coarse. So the response is corrected by two thirds of the change that r²SCAN shows from that mesh to a converged one, since HSE06's electronic permittivity changed by about that share in our tests. Uncorrected, its mean is 10.32.", "Electronic permittivity ε∞, with the ions held: 13.34 in the plane of a and b and 5.06 along c, with a mean of 10.58. Well below the gap and above the vibrations, the mean gives a refractive index of 3.253, and the birefringence is 1.403, with the lower index for a field along c.", "Born charges in e, as means over directions: W −0.89 (principal values −1.12, −1.12 and −0.45), Se +0.45 (principal values +0.22, +0.56 and +0.56).", "Static permittivity, with the ions free and the cell held: 13.5 in the plane of a and b and 5.08 along c, with a mean of 10.7. Of the 0.12 that the ions add to the mean, 0.12 comes from the vibration at 252 cm⁻¹ (kinetic energy 54% Se and 46% W). The polar vibrations' mean frequency, weighted by what each adds and taken over inverse squares, is 255 cm⁻¹.", "Optical vibrations at Γ, without the longitudinal shift, in cm⁻¹: 15 (×2), 23, 177 (×2), 178 (×2), 252* (×2), 252 (×2), 255, 256, 314*, 315. Those marked * are infrared-active. The lowest one's kinetic energy is 54% W and 46% Se, and the highest one's 54% Se and 46% W. With the field that a long polar wave brings, the polar vibrations reach 314 cm⁻¹ at most, so the highest frequency is still the 315 of one that isn't polar.", "The lowest frequency is too near zero to tell whether the crystal would distort, since for such a vibration a real one under 20 cm⁻¹ can't be told from an imaginary one."], "on_the_method": {"caveats": ["The lowest frequency is too near zero to tell whether the crystal would distort, since for such a vibration a real one under 20 cm⁻¹ can't be told from an imaginary one."]}}, "run_times": {"this_calculation": ["Our DFT code, r²SCANh DFPT Γ-point phonons with their ground state (6 atoms, 128 k-points): 2.5 min on 32 vCPUs (Intel Xeon).", "Our DFT code, r²SCANh single point (6 atoms, 54 k-points): 9 s on 16 vCPUs (Intel Xeon).", "Our DFT code, r²SCANh DFPT permittivity and Born charges with their ground state (6 atoms, 54 k-points): 1.9 min on 16 vCPUs (Intel Xeon).", "Our DFT code, r²SCAN DFPT permittivity and Born charges with their ground state (6 atoms, 54 k-points): 56 s on 4 vCPUs (Intel Xeon).", "Our DFT code, r²SCAN DFPT permittivity and Born charges with their ground state (6 atoms, 128 k-points, 128-point k-mesh for the density and further k-points of its own for the field's response): 38 s on 4 vCPUs (Intel Xeon).", "Together these used 2.0 vCPU-hours."]}}